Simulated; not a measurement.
{"formula": "Au2Al2Sn", "space_group": "I4/mmm", "property": "optical response and colour of a metal", "method": {"name": "r²SCAN", "program": "dft", "known_error": "In our tests on 21 metals, its reflectance near 633 nm missed the measured one by 4 percentage points in the median, but by 19 to 28 in copper, TiN and AuAl₂, and in an earlier test by 38 in VN."}, "notes": ["The spectrum is that of independent particles, without local fields or spin–orbit coupling. The free electrons' damping isn't calculated, but taken as 0.1 eV. The transitions between bands are smeared by 0.1 eV, and their lifetimes, which would smooth peaks and dips, are left out.", "A reflectance is a flat surface's at normal incidence, and the colour is that of its mirror reflection in daylight. They and ε are means over polarisations. The film is free-standing and has that mean ε, and the sunlight is AM1.5G. The sphere is far smaller than the wavelength, and a value for a range is a mean over photon energy.", "r²SCAN puts the filled d bands of Au too high, so any transitions from them begin too low, in a true metal by some tenths of an eV.", "The lowest plasmon is taken as the first energy at which ε₁ rises through zero with an ε₂ under 2, or under 5 if that zero is sharp. The strongest peak of energy loss can lie far higher. Over 8 eV ε₁ often grazes zero, so the plasmon can be many eV wide, and another zero could have counted. Its energy hasn't been tested against measurement."], "values": {"unscreened_plasma_energy_of_free_electrons_eV": 8.1, "least_unscreened_plasma_energy_over_polarisations_eV": 6.88, "polarisation_of_plasmon_and_onset": "across c", "lowest_plasmon_eV": 12.98, "interband_onset_eV": null, "reflectance_percent": {"450 nm": 70, "550 nm": 75, "633 nm": 76, "650 nm": 76}, "permittivity_at_633_nm": {"ε1": -22, "ε2": 25}, "interband_ε2": {"0.5 eV": 38, "0.75 eV": 28, "1 eV": 30, "1.25 eV": 28, "1.5 eV": 32, "2 eV": 23, "3 eV": 10, "5 eV": 4.2}, "plasmonic_quality_−ε1/ε2_at_633_nm": 0.88, "colour_CIELAB": {"L*": 90, "a*": -2, "b*": 3, "C*": 4}, "sunlight_absorbed_by_an_opaque_piece_percent": 23, "daylight_through_a_10_nm_film_percent": 17, "width_of_hyperbolic_range_eV": 0.0, "absorption_of_a_small_sphere_in_water_um2_per_um3": {"400 to 700 nm": 11, "700 to 1350 nm": 3.0}, "mean_interband_ε2_from_800_to_2500_nm": 30}, "structure": {"cell": {"a": 4.03, "c": 11.979}, "sites": [["Au", "4e", 0, 0, 0.3824], ["Al", "4d", 0, 0.5, 0.25], ["Sn", "2a", 0, 0, 0]], "relaxed_in": "r²SCAN", "starting_structure": "a calculated one from the Alexandria database"}, "ground_state": {"method": "r²SCAN", "program": "dft", "energy_above_hull_meV_per_atom": 124, "magnetic_order": "none"}, "notes_on_the_results": {"notes": ["The free electrons' plasma energy is 8.10 eV (8.6 across c and 6.9 along c). The plasmon is given for light polarised across c, where the crystal conducts best. With the transitions between bands, the lowest plasmon lies at 12.98 eV, where that polarisation's ε₁ rises through zero and ε₂, with the free electrons' part, is 1.3.", "For light polarised across c, the ε₂ of the transitions between bands is already over 1 at 0.3 eV, the lowest energy that is looked at, so no onset is given. A clear window, in which it stays under 1 just above the plasmon, is looked for only where the plasmon lies under 5 eV.", "At 633 nm, depending on the polarisation, it reflects 77% across c and 73% along c, a contrast of 4 points.", "The absorption of a small sphere of it in water has no strong, clear peak between 0.5 and 5 eV, but rises to 125 μm² per μm³ by 5 eV. The sphere's plasmon needs ε₁ near −3.5 and a small ε₂."]}, "run_times": {"this_property": ["r²SCAN single point with independent-particle optics (5 atoms, 800 k-points, 400-point k-mesh for the optics, 60 bands, k·p interpolation between the k-points): 46 s on 4 vCPUs (Intel Xeon)."]}}